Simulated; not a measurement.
{"formula": "Ba2UZrO6", "space_group": "C2/m", "property": "altermagnetism and spin splitting", "method": {"name": "r²SCAN+U (U = 1 eV on uranium)", "program": "dft", "known_error": "Its classing of a given order agreed with a second analysis for all 137 antiferromagnets in our tests, so it is as sure as the calculated order and structure."}, "notes": ["The values leave out spin–orbit coupling.", "The remaining notes are on the crystal's structure and ground state.", "The moments on uranium are the spins alone, without the orbital moment, which opposes the spin and is usually as large or larger. The real moments on uranium, and their order, may be quite different, or they may vanish.", "In our tests on UO₂, CeO₂ and CeF₃, the gap in r²SCAN+U was about 1 to 3 eV too narrow (against the measured gaps in Chen and Kaltsoyannis, J. Phys. Chem. C 126, 11426, 2022; Lukens et al., Chemical Science, 2023; and Itoh et al., Journal of Luminescence, 2009).", "With spin–orbit coupling a gap in r²SCAN+U is usually too narrow, so it needn't be nearer the real one than the gap without.", "r²SCAN+U can choose the wrong magnetic order, or give one to a crystal that really has none."], "values": {"is_altermagnet": false, "largest_spin_moment_within_a_sphere_μB": 1.65}, "structure": {"cell": {"a": 10.514, "b": 6.084, "c": 6.154, "beta": 125.23}, "sites": [["Ba", "4i", 0.2481, 0, 0.7424], ["U", "2a", 0, 0, 0], ["Zr", "2d", 0, 0.5, 0.5], ["O", "4i", 0.258, 0, 0.1959], ["O", "8j", 0.0351, 0.2562, 0.2954]], "relaxed_in": "r²SCAN+U (U = 1 eV on uranium)", "starting_structure": "a calculated one from the Alexandria database"}, "ground_state": {"method": "r²SCAN+U", "program": "dft", "energy_above_hull_meV_per_atom": 10, "magnetic_order": "antiferromagnetic"}, "notes_on_the_results": {"notes": ["In the calculated order, spins are parallel out to 6.08 Å, and opposed in all of the U–U pairs at 6.12 Å and in all at 6.15 Å. The real crystal's pattern can be another.", "It isn't an altermagnet, since a translation takes one spin's atoms to the other's, which makes the two spins' bands the same at every k-point. None of the orders that were searched is one."]}}